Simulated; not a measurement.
{"formula": "AgBiCr4O14", "space_group": "I4", "property": "second-order optical susceptibility", "method": {"name": "r²SCAN perturbation theory to third order, for the electrons at low frequency with the ions held", "program": "The DFT code, with our own scripts for the figures over directions", "known_error": "In our tests on 17 crystals with gaps over 1.5 eV in r²SCAN, a main entry was typically 15% from the one measured with infrared light and at worst 3 times it, in NaNO₂, and small entries were far rougher."}, "notes": ["The response has local fields but no excitons, and keeps r²SCAN's own gap, which is about 2.0 eV on its k-mesh, though a mesh can miss the band edges.", "d is half of χ⁽²⁾, in Voigt's notation with x, y and z along a, b and c. Symmetry, and Kleinman's at low frequency, gives the entries that aren't listed, and all change sign in the inverted crystal.", "A powder's d is Kurtz and Perry's root mean square over orientations, which ignores phase matching. The largest d is a size, without its sign.", "Where a cation has a lone pair, as Pb, Bi and Sn can, r²SCAN can greatly overstate the polar distortion, as it did in PbTiO₃ and Sn₂P₂S₆.", "The tests that give the known error had no compound of Bi.", "The values leave out spin–orbit coupling.", "The remaining notes are on the crystal's structure and ground state.", "With spin–orbit coupling a gap in r²SCAN is usually too narrow, so it needn't be nearer the real one than the gap without."], "values": {"powder_d_pm_per_V": 5.39, "largest_d_with_pump_and_harmonic_polarised_alike_pm_per_V": 10.2, "light_polarised_for_that_d": "along c", "d_pm_per_V": {"d33": -10.2, "d31": -2.24}, "refractive_indices_for_light_polarised": {"across c": 2.266, "along c": 2.062}, "miller_ratio_pm_per_V": 0.095}, "structure": {"cell": {"a": 8.537, "c": 8.056}, "sites": [["Ag", "2a", 0, 0, -0.0075], ["Bi", "2a", 0, 0, 0.4107], ["Cr", "8c", 0.1205, 0.3379, 0.7104], ["O", "4b", 0, 0.5, 0.1861], ["O", "8c", 0.0724, 0.246, 0.8743], ["O", "8c", 0.0991, 0.2256, 0.5491], ["O", "8c", 0.1031, 0.8015, 0.2227]], "relaxed_in": "r²SCAN", "starting_structure": "a measured one from the Crystallography Open Database"}, "ground_state": {"method": "r²SCAN", "program": "dft", "energy_above_hull_meV_per_atom": 0, "magnetic_order": "none"}, "notes_on_the_results": {"notes": ["Miller's ratio is the powder's d over the cube of the mean linear susceptibility. The run bounds its own numerical error at 0.01 pm/V in an entry of d.", "The remaining notes are on the crystal's structure and ground state.", "Without spin–orbit coupling, a wide gap in r²SCAN of an oxide of Bi is typically within about 10% of the measured edge of absorption."]}, "run_times": {"this_property": ["r²SCAN DFPT Raman tensors and χ⁽²⁾ with their ground state (20 atoms, 4×4×4 k-mesh, further k-points of its own for the field's response): 63 s on 16 vCPUs (AMD EPYC)."]}}